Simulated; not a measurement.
{"formula": "K2Sn2S5", "space_group": "C2/c", "property": "an insulator's optical gap, which is its quasiparticle gap less the exciton's binding", "method": {"name": "G₀W₀ with the Bethe–Salpeter equation, starting from the crystal as relaxed in r²SCAN+rVV10", "program": "dft", "as_run": ["Optical gap by G₀W₀ and the Bethe–Salpeter equation, in the DFT code, from r²SCAN's states on its structure from r²SCAN+rVV10. Spin–orbit coupling, phonons and the ions' screening are left out."], "by_quantity": ["optical gap: G₀W₀ and the Bethe–Salpeter equation, for the lowest exciton, which may be dark or indirect; estimated for the indirect exciton, with the direct one at 2.60 eV"], "in_general": "The lowest singlet exciton's binding energy is taken off G₀W₀'s gap from r²SCAN, which copper can make 1 eV too low. Spin–orbit coupling, phonons and the ions' screening are left out. The result missed 45 measured optical gaps above 3 eV by 0.4 eV on average, against HSE06's 0.8. It was 0.3 eV too high in d⁰ and f⁰ oxides under 5 eV, probably partly because our basis is incomplete, and averaged 0.3 too low above 5 eV. The DFT code calculates the quasiparticle levels and solves the equation. Our own scripts extrapolate both in k-points and basis, subtract the binding from the gap, and use the Wannier–Mott formula for an exciton that is too wide.", "caveats": ["No parameter was fitted to measurement, but r²SCAN is G₀W₀'s usual start here because it came nearest to measured gaps in tests, which may have included this crystal."]}, "notes": ["Optical gap by G₀W₀ and the Bethe–Salpeter equation, in the DFT code, from r²SCAN's states on its structure from r²SCAN+rVV10. Spin–orbit coupling, phonons and the ions' screening are left out."], "caution": "Some of these results are doubtful; see the notes after them.", "structure": {"cell": {"a": 11.04, "b": 7.705, "c": 11.628, "beta": 108.19}, "sites": [["K", "8f", 0.2219, 0.1653, 0.3177], ["Sn", "8f", 0.0934, 0.3419, 0.9416], ["S", "4e", 0, 0.8236, 0.25], ["S", "8f", 0.02, 0.3677, 0.1191], ["S", "8f", 0.1965, 0.0476, 0.0396]], "relaxed_in": "r²SCAN+rVV10", "starting_structure": "a calculated one from the Materials Project"}, "values": {"optical_gap_by_G₀W₀_and_the_Bethe–Salpeter_equation_in_eV": "2.41 (estimated for the indirect exciton, with the direct one at 2.60 eV)", "energy_of_the_lowest_direct_exciton_by_G₀W₀_and_the_Bethe–Salpeter_equation_in_eV": 2.6, "excess_of_the_least_direct_gap_over_the_band_gap_by_G₀W₀_before_the_exciton_in_eV": 0.19, "binding_energy_of_the_exciton_that_the_optical_gap_counts_in_eV": 0.4, "band_gap_by_G₀W₀_before_the_exciton_in_eV": 2.81, "is_found_to_have_a_dark_or_weak_lowest_exciton_with_no_bright_line_within_0.4_eV_(counted_as_no_if_its_brightness_isn't_calculated)": false}, "notes_on_the_results": {"notes": ["Band gap by G₀W₀: 2.81 eV, indirect, from the zone-boundary point k = (1, 0, 0) to Γ. The least direct gap is 3.00 eV, at Γ. Here k is in the reciprocal axes of the conventional cell.", "On r²SCAN's bands, all moved by one shift, the equation binds the lowest singlet exciton by 0.52 eV below the least direct gap, with an electronic permittivity of 4.65 in the random-phase approximation, after numerical corrections to the 0.49 and 0.49 eV that meshes of 18 and 54 k-points give. On G₀W₀'s own levels, by a run on a coarse mesh, that becomes 0.40 eV.", "The lowest singlet is dark, with an oscillator strength under 0.0001 per nm³. It sets the optical gap all the same, since it can still absorb a little, by itself or with a phonon. Where the first bright line lies isn't settled.", "Optical gap: 2.41 eV, with a numerical error of about 0.06 eV. That is an estimate of the indirect exciton's energy. Only the direct exciton is calculated, which lies at 2.60 eV, and the indirect one is taken to be bound as strongly. A compact exciton gains less from an indirect gap, so the real edge may lie somewhat higher. Light makes an indirect exciton only with a phonon, so absorption begins weakly.", "Spin–orbit coupling changes r²SCAN's gap by under 0.02 eV, which isn't included."], "on_the_method": {"caveats": ["Optical gap: 2.41 eV, with a numerical error of about 0.06 eV. That is an estimate of the indirect exciton's energy."], "uncertainty_of_the_calculation": {"optical gap": "0.06 eV"}}}, "run_times": {"this_calculation": ["G₀W₀@r²SCAN quasiparticle energies with their ground state, 3 runs (18 atoms): from 18 s (2 k-points, 1,143 bands, 100 eV screening cutoff) to 37 s (2 k-points, 1,240 bands, 105 eV screening cutoff) on 4 vCPUs (AMD EPYC), summing to 82 s.", "G₀W₀@r²SCAN quasiparticle energies with their ground state, 2 runs (18 atoms): 26 s (15 k-points, 1,143 bands, 100 eV screening cutoff) and 29 s (2 k-points, 2,353 bands, 165 eV screening cutoff) on 16 vCPUs (AMD EPYC).", "G₀W₀@r²SCAN quasiparticle energies with their ground state (18 atoms, 2 k-points, 4,564 bands, 260 eV screening cutoff): 72 s on 60 vCPUs (AMD EPYC).", "r²SCAN+rVV10 single point with band energies (18 atoms, 24 k-points, bands at 5 k-points): 8 s on 4 vCPUs (AMD EPYC).", "r²SCAN single point (18 atoms, 24 k-points): 9 s on 4 vCPUs (AMD EPYC).", "r²SCAN single point (18 atoms, 96 k-points): 6 s on 16 vCPUs (AMD EPYC).", "r²SCAN single point with band energies, 5 runs (18 atoms): from 7 s (96 k-points, bands at 12 k-points) to 15 s (96 k-points, bands at 53 k-points) on 16 vCPUs, summing to 51 s.", "r²SCAN single point with band energies (18 atoms, 24 k-points, bands at 1 k-point): 7 s on 4 vCPUs (AMD EPYC).", "r²SCAN DFPT permittivity and Born charges with their ground state (18 atoms, 48 k-points, 640-point k-mesh for the field's response in a reduced basis): 7.0 min on 16 vCPUs (AMD EPYC).", "BSE@r²SCAN singlet and triplet excitons with their ground state and RPA screening, 4 runs (18 atoms): from 37 s (18 k-points, 17 valence and 4 conduction bands, 377 empty bands in the screening, 50 eV screening cutoff) to 11 min (18 k-points, 30 valence and 32 conduction bands, 1,231 empty bands in the screening, 110 eV screening cutoff) on 16 vCPUs, summing to 18 min.", "BSE@G₀W₀@r²SCAN singlet exciton with its quasiparticle energies and ground state (18 atoms, 18 k-points, 17 valence and 4 conduction bands, 1,067 empty bands in the screening, 100 eV screening cutoff): 8.2 min on 16 vCPUs (AMD EPYC).", "r²SCAN+SOC single point with band energies (18 atoms, 24 k-points, with a search for the band edges over many further k-points): 18 s on 16 vCPUs (AMD EPYC).", "Together these used 11 vCPU-hours."]}}